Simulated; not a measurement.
{"formula": "NbMoSe4", "space_group": "P-6m2", "property": "Bader charges", "method": {"name": "r²SCAN+rVV10, with Bader's analysis of the density", "program": "our DFT code", "known_error": "In our tests on over 100 crystals, our DFT code's and VASP's mean charges of an element differed by 0.01 e in the median, and by about 0.3 e at most, in perchlorates, where our DFT code's match a calculation with all the electrons."}, "notes": ["Sites are numbered by element in the order of the structure's list, and are given only where an element's atoms differ by 0.05 e or more.", "A Bader charge is not an oxidation state: in a salt it's usually smaller, and in an alloy it also counts how the atoms share the space.", "Our own script averages the atoms' charges, and gives any maximum of the density on a bond between two like atoms of a non-metal or metalloid to those atoms.", "Electrons between the atoms, as in an electride, count as an atom's unless the density has a maximum there.", "The remaining notes are on the crystal's structure and ground state.", "r²SCAN+rVV10 can give a metal moments that are too large, or that the real one lacks, and can choose the wrong order."], "caution": "The crystal's structure or ground state is in some doubt; see the notes after the results.", "structure": {"cell": {"a": 3.385, "c": 13.02}, "sites": [["Nb", "1a", 0, 0, 0], ["Mo", "1d", "1/3", "2/3", 0.5], ["Se", "2g", 0, 0, 0.3748], ["Se", "2h", "1/3", "2/3", 0.1303]], "relaxed_in": "r²SCAN+rVV10", "starting_structure": "a calculated one from the Open Quantum Materials Database"}, "values": {"mean_charges_e": {"Nb": 1.5, "Mo": 1.09, "Se": -0.65}, "charges_of_unlike_sites_e": {"Se1": -0.54, "Se2": -0.76}, "mean_basin_volumes_Å3": {"Nb": 13.5, "Mo": 14.2, "Se": 25.4}}, "ground_state": {"method": "r²SCAN+rVV10", "program": "our DFT code", "energy_above_hull_meV_per_atom": 16, "magnetic_order": "antiferromagnetic"}, "notes_on_the_results": {"notes": ["The remaining notes are on the crystal's structure and ground state.", "In its magnetic order, a distortion shifts atoms by up to 0.01 Å, which is averaged out in the structure that is given.", "The ground state's bands, in r²SCAN+rVV10, touch or overlap only slightly, and that functional can close a real gap."]}, "run_times": {"this_property": ["Our DFT code, r²SCAN+rVV10 single point with Bader charges (24 atoms, 256 k-points, spin-polarised): 6.7 min on 16 vCPUs (AMD EPYC)."]}}